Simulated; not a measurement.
{"formula": "BaSr3Cu8(BO3)8", "space_group": "P222", "property": "orbital make-up of the electronic states", "method": {"name": "r²SCAN+U (U = 3 eV on Cu), with Löwdin's projections of the states", "program": "our DFT code", "known_error": "In our tests on eleven compounds of Cr to Ni, VASP's U, which acts on other orbitals than our DFT code's, gave the d states 1 to 9 points more of the valence edge, in one made the lowest empty state another band's, and moved the d states' centre up by up to 0.4 eV and the anion's p down by up to 0.6 in the five where those were compared, while another choice of orbitals often changes a share by 10 to 60% of itself."}, "notes": ["Our DFT code projects the states on free atoms' orbitals, made orthogonal by Löwdin's method, and our own script averages over energy, so counts and shares are approximate.", "A shell's centre is the mean energy of the middle 80% of its filled states, over all its element's atoms, and its marks are the means around their 10% and 90% points. Its count includes its share of the bonds, so a formally empty shell has one too.", "What a shell has below the lowest energy that is counted, as in the 2s bands of N, O and F, is left out, so its count can be short.", "Energies are from the valence-band top, and states are counted down to −12 eV, or −17 for Ba 5p. A shell may have gaps between its marks, so its centre is a mean and needn't be a level. Weight in a distant band can pull a mark far out, and the centre too.", "The U lowers the filled states of the shell that it acts on and raises the empty ones, so these figures depend on its size.", "The shares of the highest filled and the lowest empty state are means over any states that are degenerate with them. Those within 0.3 eV can differ, since a flatter band nearby can outweigh that state.", "The rest of the states lies in shells that aren't named, such as most elements' outer s, or in no orbital, as between the atoms. Most metals' empty p shells aren't projected on, so their neighbours' counts and shares take in part of that weight.", "The empty d shells of Ba and Sr are projected on for the shares, and not for the counts.", "The d shells of Ba and Sr are wide enough to take in part of the neighbours' states, so their weight in the filled states can be too high.", "These states are calculated without spin–orbit coupling, which would split Ba 5p.", "The remaining notes are on the crystal's structure and ground state.", "In our tests on ten oxides and oxychlorides of divalent Cu, the gap in r²SCAN with a U missed measured ones by 0.4 eV on average, and was from 1.0 too narrow to 0.4 too wide.", "r²SCAN+U can choose the wrong magnetic order, or give one to a crystal that really has none."], "caution": "The crystal's structure or ground state is in some doubt; see the notes after the results.", "values": {"filled_shells": {"Ba 5p": {"electrons_per_atom": 5.9, "centre_eV": -10.92, "lower_mark_eV": -11.0, "upper_mark_eV": -9.2}, "Cu 3d": {"electrons_per_atom": 9.2, "centre_eV": -3.58, "lower_mark_eV": -5.9, "upper_mark_eV": -1.8}, "B 2p": {"electrons_per_atom": 1.0, "centre_eV": -4.94, "lower_mark_eV": -6.6, "upper_mark_eV": -2.8}, "O 2p": {"electrons_per_atom": 5.1, "centre_eV": -3.52, "lower_mark_eV": -6.6, "upper_mark_eV": -1.3}}, "shares_within_0.3_eV_of_the_valence_band_top_percent": {"O 2p": 74, "Cu 3d": 21, "Sr 4d": 1, "B 2p": 1, "the rest": 3}, "shares_within_0.3_eV_of_the_conduction_band_bottom_percent": {"Cu 3d": 64, "O 2p": 28, "Sr 4d": 1, "B 2p": 1, "the rest": 6}, "shares_of_the_highest_filled_state_percent": {"O 2p": 79, "Cu 3d": 19, "the rest": 2}, "shares_of_the_lowest_empty_state_percent": {"Cu 3d": 67, "O 2p": 24, "Sr 4d": 1, "the rest": 8}}, "structure": {"cell": {"a": 6.836, "b": 8.991, "c": 9.018}, "sites": [["Ba", "1a", 0, 0, 0], ["Sr", "1b", 0.5, 0, 0], ["Sr", "1g", 0, 0.5, 0.5], ["Sr", "1h", 0.5, 0.5, 0.5], ["Cu", "4u", 0.2143, 0.3872, 0.885], ["Cu", "4u", 0.2985, 0.1152, 0.3865], ["B", "4u", 0.2434, 0.296, 0.2063], ["B", "4u", 0.2695, 0.2074, 0.7038], ["O", "4u", 0.1971, 0.399, 0.1002], ["O", "4u", 0.2429, 0.3557, 0.6706], ["O", "4u", 0.2566, 0.176, 0.853], ["O", "4u", 0.2599, 0.3294, 0.3551], ["O", "4u", 0.2696, 0.1474, 0.1746], ["O", "4u", 0.3111, 0.1012, 0.5999]], "relaxed_in": "r²SCAN+U (U = 3 eV on Cu)", "starting_structure": "a calculated one from the Materials Project"}, "ground_state": {"method": "r²SCAN+U", "program": "our DFT code", "energy_above_hull_meV_per_atom": 24, "magnetic_order": "antiferromagnetic"}, "notes_on_the_results": {"notes": ["The highest energy at which Ba 5p holds most of the states is −10.86 eV, and the next band begins 2.70 eV above that.", "The remaining notes are on the crystal's structure and ground state.", "The electrons with a U may settle in several states, and this is the lowest that a search found in this cell."]}, "run_times": {"this_property": ["Our DFT code, r²SCAN+U single point with density of states, 2 runs (44 atoms, 36 k-points, 336-point k-mesh for the density of states, spin-polarised): 7.8 to 10 min each on 16 vCPUs (AMD EPYC).", "Of these, the runs added for the analysis of the shells (methods run: r²SCAN+U) used 2.8 vCPU-hours.", "Of these, the runs added for the analysis of the band edges (methods run: r²SCAN+U) used 2.1 vCPU-hours.", "A calculation may also rest on runs that weren't added for it."]}}